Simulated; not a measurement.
{"formula": "ScCo2", "space_group": "Fd-3m", "property": "surface energy and work function", "of": {"face": "(1 1 0)", "termination": "half a plane of Co, with ScCo at 1.22 Å beneath it as cut"}, "method": {"name": "r²SCAN on a slab", "program": "dft", "known_error": "In our r²SCAN tests on four faces of Fe and Ni, work functions were 0.25 to 1.0 eV too low, and Fe's mean surface energy matched measurement; other magnets' are untested."}, "notes": ["The slab was started in the crystal's magnetic order, and no other was tried at the face.", "The surface stress is rough: in our test on one face of a metal, it went from 0.8 to 1.9 N/m with the mesh and the thickness.", "The moments are sizes, for each element's outermost atoms, however deep those lie. Each is within a sphere whose radius is about 0.4 of its atom's shortest bond, so a change in that bond at the face changes the value by that alone.", "The cut leaves half of one plane on each side, and a face that ends in a whole plane can have very different values.", "The cut breaks 41.6 Sc–Co (2.86 Å), 17.8 Co–Co (2.44 Å) and 5.9 Sc–Sc (2.99 Å) bonds per nm², for the two new faces together.", "The slab is bare and stoichiometric. A learned potential (PET-OMat) chose its cut and starting positions, from which r²SCAN relaxed it. A reconstruction may have been missed, and no other thickness was tried.", "The remaining notes are on the crystal's structure and ground state.", "r²SCAN can give a metal moments that are too large, or that the real one lacks, and can choose the wrong order."], "structure": {"origin_choice": 2, "cell": {"a": 6.897}, "sites": [["Sc", "8a", 0.125, 0.125, 0.125], ["Co", "16d", 0.5, 0.5, 0.5]], "relaxed_in": "r²SCAN", "starting_structure": "a measured one from the Crystallography Open Database", "slab": {"atoms": 30, "thickness_A": 12.2, "surface_cell": {"a": 4.88, "b": 6.9, "gamma": 90.0}}}, "values": {"surface_energy_J_per_m2": 2.16, "work_function_eV": 3.89, "tensile_surface_stress_averaged_over_directions_N_per_m": 0.9, "outer_atoms_move_out_from_slab_middle_A": {"Co": -0.21}, "moment_within_spheres_of_topmost_atoms_μB": {"Co": 1.93, "Sc": 0.39}, "their_moment_within_spheres_in_the_crystal_μB": {"Co": 1.53, "Sc": 0.43}}, "ground_state": {"method": "r²SCAN", "program": "dft", "energy_above_hull_meV_per_atom": 0, "magnetic_order": "ferromagnetic"}, "notes_on_the_results": {"notes": ["Another cut of this face gives 2.2 J/m², as the mean of its two sides.", "Another cut of this face gives 2.17 J/m², as the mean of its two sides."]}, "run_times": {"this_property": ["The learned potential PET-OMat, first guess at the structure, which DFT may not use (6 atoms): 7 s on 4 vCPUs (Intel Xeon).", "The learned potential PET-OMat, screening and relaxations of candidate slabs, 3 runs (at most 96 atoms): from 32 s (1 face) to 98 s (7 faces) on 16 vCPUs (Intel Xeon), summing to 3.0 min.", "r²SCAN relaxation in a fixed cell (18 atoms, 64 k-points, spin-polarised, cell with vacuum, 4 steps): 3.1 min on 4 vCPUs (Intel Xeon Platinum 8488C).", "r²SCAN relaxation in a fixed cell, 6 runs (spin-polarised, cell with vacuum): from 66 s (18 atoms, 64 k-points, 5 steps) to 10 min (60 atoms, 24 k-points, 6 steps) on 16 vCPUs, summing to 25 min.", "r²SCAN relaxation in a fixed cell (30 atoms, 48 k-points, spin-polarised, cell with vacuum, 6 steps): 8 s on one H100 GPU.", "r²SCAN single point, 4 runs (spin-polarised): from 87 s (18 atoms, 144 k-points, cell with vacuum) to 9.1 min (6 atoms, 2,592 k-points) on 4 vCPUs, summing to 14 min.", "r²SCAN single point, 10 runs (spin-polarised): from 39 s (12 atoms, 1,216 k-points) to 10 min (60 atoms, 48 k-points, cell with vacuum) on 16 vCPUs, summing to 30 min.", "r²SCAN single point (30 atoms, 96 k-points, spin-polarised, cell with vacuum): 7 s on one H100 GPU.", "Together these used 17 vCPU-hours and 15 s of an H100.", "These runs were for 8 cuts of its faces together."]}}